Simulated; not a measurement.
{"formula": "C30H26Co3O16", "space_group": "P-1", "property": "magnetic ground state among collinear orders", "method": {"name": "r²SCAN+rVV10", "program": "dft", "known_error": "On insulators without a U in our tests, it told rightly whether a magnet has a net moment or is an antiferromagnet in 124 of 135, missed measured ordered moments by 0.4 μB on average, and gave an order to 9 of 22 that really have none. Its competing phases and elements may have used any of our builds. Put on one zero, their energies agreed within 0.13 meV per atom in nine of ten, but about one magnetic run in fifty ended in another state."}, "notes": ["The moments are spins alone, and a site's is that within a sphere whose radius is about 0.4 of its atom's shortest bond.", "A label such as Co1 counts that element's sites, in the structure's order.", "Without a U, the gap in r²SCAN+rVV10 of a compound with moments on an open d shell can be several times too narrow."], "caution": "Some of these results are doubtful; see the notes after them.", "values": {"magnetic_order": "ferrimagnetic", "kind_of_order_is_decided_in_this_method": false, "net_moment_μB_per_formula_unit": 3.0, "magnetisation_T": 0.046, "site_moments_μB": {"Co1": -2.56, "Co2": 2.57, "O6": 0.03}, "list_of_orders": [{"order": "spins opposed in none of the Co2–Co2 pairs at 3.02 Å, all of the Co1–Co2 pairs at 3.43 Å, all at 3.79 Å, all of the Co2–Co2 pairs at 7.91 Å and all at 9.97 Å", "energy_meV_per_magnetic_atom": -15.7}, {"order": "spins opposed in none of the Co2–Co2 pairs at 3.02 Å, all of the Co1–Co2 pairs at 3.43 Å, all at 3.79 Å, all of the Co2–Co2 pairs at 7.91 Å and none at 9.97 Å", "energy_meV_per_magnetic_atom": -15.7}, {"order": "the ground state's order (spins opposed in none of the Co2–Co2 pairs at 3.02 Å, all of the Co1–Co2 pairs at 3.43 Å, all at 3.79 Å, none of the Co2–Co2 pairs at 7.91 Å and none at 9.97 Å)", "energy_meV_per_magnetic_atom": -15.7}, {"order": "spins opposed in all of the Co2–Co2 pairs at 3.02 Å, all of the Co1–Co2 pairs at 3.43 Å, none at 3.79 Å, none of the Co2–Co2 pairs at 7.91 Å and none at 9.97 Å", "energy_meV_per_magnetic_atom": -2.9}, {"order": "parallel spins", "energy_meV_per_magnetic_atom": 0}]}, "structure": {"cell": {"a": 6.53, "b": 10.073, "c": 12.24, "alpha": 74.55, "beta": 75.76, "gamma": 86.04}, "sites": [["Co", "1a", 0, 0, 0], ["Co", "2i", 0.4833, 0.0905, 0.0814], ["H", "2i", 0.1144, 0.6275, 0.4929], ["H", "2i", 0.1055, 0.1267, 0.1756], ["H", "2i", 0.1131, 0.2973, 0.3394], ["H", "2i", 0.2003, 0.3669, 0.0553], ["H", "2i", 0.2022, 0.0201, 0.27], ["H", "2i", 0.2562, 0.8834, 0.1136], ["H", "2i", 0.3073, 0.5543, 0.1228], ["H", "2i", 0.2778, 0.2212, 0.92], ["H", "2i", 0.3225, 0.4283, 0.6669], ["H", "2i", 0.4322, 0.6095, 0.7428], ["H", "2i", 0.4298, 0.1567, 0.3628], ["H", "2i", 0.5088, 0.2744, 0.875], ["H", "2i", 0.5111, 0.0787, 0.5599], ["C", "2i", 0.0005, 0.5755, 0.2332], ["C", "2i", 0.0233, 0.3083, 0.5179], ["C", "2i", 0.0738, 0.6831, 0.2763], ["C", "2i", 0.0699, 0.2666, 0.6273], ["C", "2i", 0.0859, 0.4123, 0.1154], ["C", "2i", 0.1227, 0.6343, 0.8467], ["C", "2i", 0.1459, 0.5177, 0.1536], ["C", "2i", 0.1517, 0.2675, 0.4237], ["C", "2i", 0.1887, 0.7482, 0.8882], ["C", "2i", 0.2081, 0.4722, 0.7285], ["C", "2i", 0.2443, 0.1804, 0.6423], ["C", "2i", 0.2701, 0.5744, 0.77], ["C", "2i", 0.2759, 0.118, 0.7618], ["C", "2i", 0.3304, 0.1871, 0.4373], ["C", "2i", 0.3759, 0.1439, 0.5463], ["O", "2i", 0.046, 0.8329, 0.9189], ["O", "2i", 0.1285, 0.1413, 0.8453], ["O", "2i", 0.2198, 0.1114, 0.2179], ["O", "2i", 0.2593, 0.7219, 0.2444], ["O", "2i", 0.2841, 0.9618, 0.046], ["O", "2i", 0.3794, 0.7533, 0.8886], ["O", "2i", 0.3939, 0.2512, 0.9449], ["O", "2i", 0.4367, 0.0464, 0.774]], "relaxed_in": "r²SCAN+rVV10", "starting_structure": "a measured one from the Crystallography Open Database"}, "ground_state": {"method": "r²SCAN+rVV10", "program": "dft", "energy_above_hull_meV_per_atom": 168}, "notes_on_the_results": {"notes": ["By their coarse meshes of k-points, the list's energies can be several meV off.", "Its volume ends 5% smaller than in the measured structure from which it began. The calculation leaves out thermal and zero-point expansion.", "The magnetic order is undecided, since the lowest states are too close to rank with confidence. One of them has opposed spins and no net moment, and the values are for another. Spins are parallel out to 3.00 Å, and opposed in all of the Co1–Co2 pairs at 3.41 Å and in all at 3.77 Å.", "This is the lowest state found from 18 collinear starts. The list's distances and energies, per Co, are from rougher runs with fewer k-points, on the structure relaxed from parallel spins. With the two compared states relaxed and with the full k-points, this state lies 17.6 meV per Co below parallel spins. The list leaves out further states, from −15.7 up."]}}